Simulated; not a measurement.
{"formula": "Na5Cr(PO4)2F2", "space_group": "P-3", "property": "a calculation that gave no result", "of": {"calculation": "magnetocrystalline anisotropy", "settings": {"functional": "r2SCAN", "self-consistent": false}}, "method": {"name": "magnetocrystalline anisotropy, for the crystal as relaxed in r²SCAN+U (U = 1 eV on Cr)", "program": "dft"}, "notes": ["The remaining notes are on the crystal's structure and ground state.", "A measured crystal that otherwise matches it is reported with a distortion to a lower symmetry, which the calculated one lacks.", "In our tests on oxides, the gap in r²SCAN with a U missed measured ones by 0.5 eV on average, and was about as often too wide as too narrow.", "r²SCAN+U can choose the wrong magnetic order, or give one to a crystal that really has none."], "caution": "The crystal's structure or ground state is in some doubt; see the notes after the results.", "structure": {"cell": {"a": 10.545, "c": 6.651}, "sites": [["Na", "1a", 0, 0, 0], ["Na", "1b", 0, 0, 0.5], ["Na", "2d", "1/3", "2/3", 0.0732], ["Na", "2d", "1/3", "2/3", 0.5082], ["Na", "3e", 0.5, 0, 0], ["Na", "6g", 0.1427, 0.3152, 0.2611], ["Cr", "3f", 0.5, 0, 0.5], ["P", "6g", 0.1832, 0.369, 0.7511], ["O", "6g", 0.0735, 0.6519, 0.7128], ["O", "6g", 0.0932, 0.2012, 0.7445], ["O", "6g", 0.1374, 0.434, 0.5741], ["O", "6g", 0.1711, 0.4311, 0.9521], ["F", "6g", 0.1404, 0.6236, 0.2983]], "relaxed_in": "r²SCAN+U (U = 1 eV on Cr)", "starting_structure": "a measured one from the Crystallography Open Database"}, "ground_state": {"method": "r²SCAN+U", "program": "dft", "energy_above_hull_meV_per_atom": 0, "magnetic_order": "ferromagnetic", "kind_of_order_is_decided_in_this_method": false}, "notes_on_the_results": {"notes": ["The anisotropy is not settled, since the spins' response to spin–orbit coupling comes out unstable. An unstable response may be the method's fault, or the calculated collinear order may be no minimum.", "The remaining notes are on the crystal's structure and ground state.", "The crystal's relaxation began in space group P3 with 54 atoms in the primitive cell, and ended within 0.03 Å of the higher symmetry of space group P-3.", "The magnetic order is undecided, since the lowest states are too close to rank with confidence."]}, "run_times": {"this_calculation": ["r²SCAN single point with force-theorem magnetic anisotropy, stopped by an error, 3 runs (54 atoms, 18 k-points, spin-polarised): 2.5 to 3.8 min each on 16 vCPUs (AMD EPYC), summing to 9.1 min."]}}